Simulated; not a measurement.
{"formula": "HoNiAl4", "space_group": "Cmcm", "property": "electric field gradients and quadrupole couplings", "method": {"name": "r²SCAN", "program": "our DFT code", "known_error": "In our tests on 74 crystals, 83 quadrupole couplings of various elements lay typically 10% from the measured ones, and within 25% four times in five, though small ones can be far off."}, "notes": ["The gradients are for atoms at rest. Vzz is the tensor's principal value of largest size. A coupling is the size of eQVzz/h, for the isotope's tabulated quadrupole moment Q (Stone, IAEA, INDC(NDS)-0833, 2021). A site's number counts its element's sites in the structure's order.", "The gradient at Ni is less sure than the known error says. In our repeats of gradients over 0.3 × 10²¹ V/m² that passed our other checks, our DFT code's and VASP's sizes differed by over a quarter at 17 of 48 sites of Ni and 12 of 44 of Ir, against 4% of all others.", "In our tests on five metals of lanthanides with 4f in the core, each relaxed in both codes, our DFT code's and VASP's gradients at atoms other than the lanthanide and Pt differed by up to a quarter, and small ones and their asymmetries by more.", "Any hyperfine field from the 4f moments of Ho is left out.", "The remaining notes are on the crystal's structure and ground state.", "Ho is calculated as trivalent, with its 4f electrons held in the core, so their moment and levels are left out. Its PAW file is pslibrary's, regenerated with an added f projector that was set by agreement with VASP."], "caution": "Some of these results are doubtful; see the notes after them.", "structure": {"cell": {"a": 4.029, "b": 15.281, "c": 6.572}, "sites": [["Ho", "4c", 0, 0.3815, 0.25], ["Ni", "4c", 0, 0.7267, 0.25], ["Al", "4a", 0, 0, 0], ["Al", "4c", 0, 0.5766, 0.25], ["Al", "8f", 0, 0.1891, 0.0532]], "relaxed_in": "r²SCAN", "starting_structure": "a calculated one from the Materials Project"}, "values": {"sites": {"Ho": {"Vzz_1e21_V_per_m2": null}, "Ni": {"Vzz_1e21_V_per_m2": -1.95, "asymmetry": 0.94, "isotope": "61Ni", "quadrupole_coupling_size_MHz": 7.62, "highest_NQR_line_MHz": 4.33}, "Al1": {"Vzz_1e21_V_per_m2": 1.54, "asymmetry": 0.9, "Vzz_axis": "at 47° to its shortest bond (to Al)", "isotope": "27Al", "quadrupole_coupling_size_MHz": 5.46, "highest_NQR_line_MHz": 1.47}, "Al2": {"Vzz_1e21_V_per_m2": -3.58, "asymmetry": 0.05, "Vzz_axis": "along b (towards a neighbouring Ni)", "isotope": "27Al", "quadrupole_coupling_size_MHz": 12.7, "highest_NQR_line_MHz": 3.8}, "Al3": {"Vzz_1e21_V_per_m2": 2.11, "asymmetry": 0.74, "Vzz_axis": "along b", "isotope": "27Al", "quadrupole_coupling_size_MHz": 7.47, "highest_NQR_line_MHz": 2.06}}}, "ground_state": {"method": "r²SCAN", "program": "our DFT code", "energy_above_hull_meV_per_atom": 0, "magnetic_order_without_4f_moments": "none"}, "notes_on_the_results": {"notes": ["In 10²¹ V/m², Vzz comes out as +10.8 (asymmetry 0.01) at Ho. That isn't given as a value, since the 4f electrons are frozen as a round shell, which leaves out their own gradient.", "By Löwdin's projections, Al1's p orbital along the axis of Vzz holds 0.65 electrons, and the two across it 0.76 each on average; Al2's p orbital along the axis of Vzz holds 0.85 electrons, and the two across it 0.66 each on average; Al3's p orbital along the axis of Vzz holds 0.71 electrons, and the two across it 0.81 each on average. These counts move charge from anions to cations, so they compare only between sites with like neighbours, and to about 0.03 electron. In our tests an imbalance of under 0.2 electron followed the gradient poorly.", "At Ni, a coarser mesh of k-points may change the gradient by up to a quarter, or by 0.04 × 10²¹ V/m² where it is small.", "Where the asymmetry is near 1, Vzz's sign and axis say little."]}, "run_times": {"this_property": ["Our DFT code, r²SCAN single point with electric field gradients, 2 runs (12 atoms): 8 s (480 k-points) and 14 s (1,080 k-points) on 16 vCPUs (AMD EPYC).", "Our DFT code, r²SCAN single point (12 atoms, 480 k-points): 10 s on 16 vCPUs (AMD EPYC).", "Together these used 8.5 vCPU-minutes."]}}